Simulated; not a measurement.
{"series": "The ions of W(NtBu)2(NMe2)ₙ, in the gas", "what_changes": "the number of NMe2 ligands, n", "about": "These values are gathered from the members' own records, and the series may have further members that aren't given here. A pair of members is compared in the methods that have both. The methods disagree on it if two put it in opposite orders, each by more than any stated margin, and it's otherwise too close to tell if one is within that margin. Signs are counted likewise. A percentage is null where the mean size is within the margin. Agreement between methods doesn't show that they're right.", "quantities": [{"quantity": "the vertical ionisation energy, in eV", "methods_and_checks": ["Single points in PySCF, in a triple-zeta basis with diffuse functions (quadruple zeta for CCSD(T)), on ωB97X-D3(BJ) structures, with a shared spin–orbit shift and, unless the value is vertical, zero-point energy. A member may never have been made. The check that follows covers only the members that are marked as within it. On 24 measured vertical ionisation energies of transition metals' compounds (d⁰ and d¹⁰ halides and oxides, metallocenes and two carbonyls), ωB97M-V is off by a mean of 0.22 eV (2.3%), which passes the limit of 5% that was set beforehand, as do its trends."], "members": [{"member": "W(NtBu)2", "note": "In the reference determinant of B2GP-PLYP-D3(BJ), W(NtBu)2⁺ at the neutral's structure is a mixture of spins (⟨S²⟩ is 1.10, against 0.75 for a pure doublet), which makes B2GP-PLYP-D3(BJ) less sure. In ωB97M-V, W(NtBu)2 is a mixture of spins (⟨S²⟩ is 0.27, against 0.00 for a pure singlet), and no energy is corrected for that.", "ωB97M-V": 6.77, "PBE0-D3(BJ)": 6.51, "r²SCAN-D4": 6.46, "B2GP-PLYP-D3(BJ)": 6.7}, {"member": "W(NtBu)2(NMe2)", "ωB97M-V": 7.18, "PBE0-D3(BJ)": 7.04, "r²SCAN-D4": 7.01, "B2GP-PLYP-D3(BJ)": 6.85}, {"member": "W(NtBu)2(NMe2)2", "note": "In the reference determinant of B2GP-PLYP-D3(BJ), W(NtBu)2(NMe2)2⁺ at the neutral's structure is a mixture of spins (⟨S²⟩ is 0.95, against 0.75 for a pure doublet), which makes B2GP-PLYP-D3(BJ) less sure.", "ωB97M-V": 7.24, "PBE0-D3(BJ)": 6.89, "r²SCAN-D4": 6.68, "B2GP-PLYP-D3(BJ)": 7.13}], "agreement": {"margin": 0.05, "all methods": {"on_each_member's_sign": {"agree": 3, "disagree": 0}, "on_each_pair's_order": {"agree": 2, "disagree": 1}}, "PBE0-D3(BJ) against ωB97M-V": {"on_each_member's_sign": {"agree": 3, "disagree": 0}, "on_each_pair's_order": {"agree": 2, "disagree": 1}, "mean_difference": -0.25, "mean_absolute_difference_as_percent_of_the_mean_size": 3.5, "mean_absolute_difference_in_changes_between_members_as_percent_of_their_mean_size": 44.7}, "r²SCAN-D4 against ωB97M-V": {"on_each_member's_sign": {"agree": 3, "disagree": 0}, "on_each_pair's_order": {"agree": 2, "disagree": 1}, "mean_difference": -0.347, "mean_absolute_difference_as_percent_of_the_mean_size": 4.9, "mean_absolute_difference_in_changes_between_members_as_percent_of_their_mean_size": 83.0}, "B2GP-PLYP-D3(BJ) against ωB97M-V": {"on_each_member's_sign": {"agree": 3, "disagree": 0}, "on_each_pair's_order": {"agree": 3, "disagree": 0}, "mean_difference": -0.17, "mean_absolute_difference_as_percent_of_the_mean_size": 2.4, "mean_absolute_difference_in_changes_between_members_as_percent_of_their_mean_size": 55.3}}}, {"quantity": "the adiabatic ionisation energy, in eV", "methods_and_checks": ["Single points in PySCF, in a triple-zeta basis with diffuse functions (quadruple zeta for CCSD(T)), on ωB97X-D3(BJ) structures, with a shared spin–orbit shift and, unless the value is vertical, zero-point energy. A member may never have been made. Each ion has the lowest form that any start reached. Other isomers weren't searched for, and may lie lower. The check that follows covers only the members that are marked as within it. On 23 measured adiabatic ionisation energies of transition metals' compounds (small oxides, carbonyls, Cp compounds and three monofluorides), ωB97M-V is off by a mean of 0.22 eV (2.9%), which passes the limit of 5% that was set beforehand, as do its trends."], "members": [{"member": "W(NtBu)2", "note": "In ωB97M-V, W(NtBu)2 is a mixture of spins (⟨S²⟩ is 0.27, against 0.00 for a pure singlet), and no energy is corrected for that. In the reference determinant of B2GP-PLYP-D3(BJ), W(NtBu)2⁺ is a mixture of spins (⟨S²⟩ is 0.99, against 0.75 for a pure doublet), which makes B2GP-PLYP-D3(BJ) less sure.", "ωB97M-V": 6.71, "PBE0-D3(BJ)": 6.46, "r²SCAN-D4": 6.43, "B2GP-PLYP-D3(BJ)": 6.57}, {"member": "W(NtBu)2(NMe2)", "ωB97M-V": 6.64, "PBE0-D3(BJ)": 6.43, "r²SCAN-D4": 6.41, "B2GP-PLYP-D3(BJ)": 6.18}, {"member": "W(NtBu)2(NMe2)2", "ωB97M-V": 7.13, "PBE0-D3(BJ)": 6.89, "r²SCAN-D4": 6.72, "B2GP-PLYP-D3(BJ)": 7.11}], "agreement": {"margin": 0.05, "all methods": {"on_each_member's_sign": {"agree": 3, "disagree": 0}, "on_each_pair's_order": {"agree": 2, "disagree": 0, "too_close_to_tell": 1}}, "PBE0-D3(BJ) against ωB97M-V": {"on_each_member's_sign": {"agree": 3, "disagree": 0}, "on_each_pair's_order": {"agree": 2, "disagree": 0, "too_close_to_tell": 1}, "mean_difference": -0.233, "mean_absolute_difference_as_percent_of_the_mean_size": 3.4, "mean_absolute_difference_in_changes_between_members_as_percent_of_their_mean_size": 8.2}, "r²SCAN-D4 against ωB97M-V": {"on_each_member's_sign": {"agree": 3, "disagree": 0}, "on_each_pair's_order": {"agree": 2, "disagree": 0, "too_close_to_tell": 1}, "mean_difference": -0.307, "mean_absolute_difference_as_percent_of_the_mean_size": 4.5, "mean_absolute_difference_in_changes_between_members_as_percent_of_their_mean_size": 36.7}, "B2GP-PLYP-D3(BJ) against ωB97M-V": {"on_each_member's_sign": {"agree": 3, "disagree": 0}, "on_each_pair's_order": {"agree": 3, "disagree": 0}, "mean_difference": -0.207, "mean_absolute_difference_as_percent_of_the_mean_size": 3.0, "mean_absolute_difference_in_changes_between_members_as_percent_of_their_mean_size": 89.8}}}, {"quantity": "the adiabatic electron affinity, in eV", "methods_and_checks": ["Single points in PySCF, in a triple-zeta basis with diffuse functions (quadruple zeta for CCSD(T)), on ωB97X-D3(BJ) structures, with a shared spin–orbit shift and, unless the value is vertical, zero-point energy. A member may never have been made. Each ion has the lowest form that any start reached. Other isomers weren't searched for, and may lie lower. The check that follows covers only the members that are marked as within it. On 36 measured adiabatic electron affinities of transition metals' compounds (mostly oxides and carbonyls, with only two halides), ωB97M-V is off by a mean of 0.20 eV (9.8%), which passes the limit of 12% that was set beforehand, as do its trends."], "members": [{"member": "W(NtBu)2", "note": "In ωB97M-V, W(NtBu)2 is a mixture of spins (⟨S²⟩ is 0.27, against 0.00 for a pure singlet), and no energy is corrected for that.", "ωB97M-V": 1.32, "PBE0-D3(BJ)": 1.18, "r²SCAN-D4": 1.26, "B2GP-PLYP-D3(BJ)": 1.14}, {"member": "W(NtBu)2(NMe2)", "ωB97M-V": 1.27, "PBE0-D3(BJ)": 1.09, "r²SCAN-D4": 1.07, "B2GP-PLYP-D3(BJ)": 1.15}, {"member": "W(NtBu)2(NMe2)2", "ωB97M-V": 0.16, "PBE0-D3(BJ)": 0.01, "r²SCAN-D4": 0.01, "B2GP-PLYP-D3(BJ)": -0.22}], "agreement": {"margin": 0.05, "all methods": {"on_each_member's_sign": {"agree": 2, "disagree": 1}, "on_each_pair's_order": {"agree": 2, "disagree": 0, "too_close_to_tell": 1}}, "PBE0-D3(BJ) against ωB97M-V": {"on_each_member's_sign": {"agree": 2, "disagree": 0, "too_close_to_tell": 1}, "on_each_pair's_order": {"agree": 2, "disagree": 0, "too_close_to_tell": 1}, "mean_difference": -0.157, "mean_absolute_difference_as_percent_of_the_mean_size": 17.1, "mean_absolute_difference_in_changes_between_members_as_percent_of_their_mean_size": 3.4}, "r²SCAN-D4 against ωB97M-V": {"on_each_member's_sign": {"agree": 2, "disagree": 0, "too_close_to_tell": 1}, "on_each_pair's_order": {"agree": 2, "disagree": 0, "too_close_to_tell": 1}, "mean_difference": -0.137, "mean_absolute_difference_as_percent_of_the_mean_size": 14.9, "mean_absolute_difference_in_changes_between_members_as_percent_of_their_mean_size": 12.1}, "B2GP-PLYP-D3(BJ) against ωB97M-V": {"on_each_member's_sign": {"agree": 2, "disagree": 1}, "on_each_pair's_order": {"agree": 2, "disagree": 0, "too_close_to_tell": 1}, "mean_difference": -0.227, "mean_absolute_difference_as_percent_of_the_mean_size": 24.7, "mean_absolute_difference_in_changes_between_members_as_percent_of_their_mean_size": 22.4}}}, {"quantity": "the peak of the total cross section for ionisation by electrons, in Å²", "methods_and_checks": ["The binary-encounter-Bethe (BEB) model, on PySCF's Hartree–Fock orbitals with its threshold moved to DFT's ionisation energy, or on G₀W₀'s levels from ωB97X-D3(BJ). Both have core potentials beyond Ne. On 1 measured peak cross section of a transition metal's compound, BEB on Hartree–Fock's levels is off by 0.30 Å² (2.0%), but that is too few to judge."], "members": [{"member": "W(NtBu)2", "note": "In ωB97M-V, W(NtBu)2 is a mixture of spins (⟨S²⟩ is 0.27, against 0.00 for a pure singlet), and no energy is corrected for that.", "BEB on Hartree–Fock's levels": 30.4, "BEB on G₀W₀'s levels": 34.6}, {"member": "W(NtBu)2(NMe2)", "BEB on Hartree–Fock's levels": 37.0, "BEB on G₀W₀'s levels": 43.3}, {"member": "W(NtBu)2(NMe2)2", "BEB on Hartree–Fock's levels": 44.8, "BEB on G₀W₀'s levels": 52.4}], "agreement": {"BEB on G₀W₀'s levels against BEB on Hartree–Fock's levels": {"on_each_member's_sign": {"agree": 3, "disagree": 0}, "on_each_pair's_order": {"agree": 3, "disagree": 0}, "mean_difference": 6.03, "mean_absolute_difference_as_percent_of_the_mean_size": 16.1, "mean_absolute_difference_in_changes_between_members_as_percent_of_their_mean_size": 23.6}}}, {"quantity": "the mean static electronic polarisability, in Å³", "methods_and_checks": ["ωB97M-V without its VV10 term, in PySCF, with all electrons in x2c-TZVPPall and diffuse functions. The polarisability is the electronic part alone, from the dipole in small static fields. The check that follows covers only the members that are marked as within it. On 16 measured polarisabilities (of hydrides, halides, three metallocenes and OsO4), ωB97M-V is off by a mean of 0.31 Å³ (3.6%), which passes the limit of 6% that was set beforehand, as do its trends."], "members": [{"member": "W(NtBu)2", "note": "In ωB97M-V, W(NtBu)2 is a mixture of spins (⟨S²⟩ is 0.27, against 0.00 for a pure singlet), and no energy is corrected for that.", "ωB97M-V": 26.8}, {"member": "W(NtBu)2(NMe2)", "ωB97M-V": 30.2}, {"member": "W(NtBu)2(NMe2)2", "ωB97M-V": 35.1}]}]}